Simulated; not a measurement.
{"formula": "NaAuP2", "space_group": "C2/c", "property": "band gap", "method": {"name": "HSE06, without phonons or spin–orbit coupling, but for the values that name the coupling", "program": "dft", "known_error": "In our tests on 27 semiconductors to which it gave under 1 eV, HSE06 missed the measured gap by 0.2 eV on average."}, "notes": ["HSE06's band edges were sought on its k-mesh, at points where the ground state's bands lie at or near their edges, and where its own levels pointed to a narrower gap. So a place that symmetry doesn't fix is usually taken from those bands, and is only rough.", "The change that spin–orbit coupling makes to the gap is from HSE06 made self-consistent with it.", "In our tests on 16 gaps under 4 eV, HSE06 with the coupling was 0.2 eV narrower than measured on average, and it can be 1 eV narrower in an ionic crystal.", "Coordinates of k are in the reciprocal axes of the conventional cell."], "structure": {"cell": {"a": 6.222, "b": 10.813, "c": 5.684, "beta": 121.94}, "sites": [["Na", "4e", 0, 0.1832, 0.25], ["Au", "4e", 0, 0.9076, 0.25], ["P", "8f", 0.0525, 0.4055, 0.9681]], "relaxed_in": "r²SCAN", "starting_structure": "a calculated one from the Open Quantum Materials Database"}, "values": {"band_gap_eV": 0.57, "gap_type": "indirect", "valence_top_at": "zone-boundary point k = (0.5, 0.5, 0)", "conduction_bottom_at": "near k = (0.77, 0, −0.46)", "least_direct_gap_eV": 1.09, "least_direct_gap_at": "near k = (0.71, 0, −0.37)", "band_gap_with_spin_orbit_eV": 0.62, "least_direct_gap_with_spin_orbit_eV": 1.14}, "ground_state": {"method": "r²SCAN", "program": "dft", "energy_above_hull_meV_per_atom": 0, "band_gap_eV": 0.29, "band_gap_with_spin_orbit_eV": 0.33, "magnetic_order": "none"}, "notes_on_the_results": {"notes": ["The remaining notes are on the crystal's structure and ground state.", "The crystal's relaxation began in space group Cc with 8 atoms in the primitive cell, and ended within 0.03 Å of the higher symmetry of space group C2/c."]}, "run_times": {"this_property": ["HSE06 single point with band energies, 2 runs (8 atoms): 17 s (3×3×3 k-mesh, bands at 3 k-points) and 31 s (96 k-points, bands at 8 k-points) on 16 vCPUs (Intel Xeon).", "HSE06+SOC single point with band energies (8 atoms, 3×3×3 k-mesh, bands at 3 k-points): 37 s on 16 vCPUs (AMD EPYC).", "Together these used 23 vCPU-minutes."]}}